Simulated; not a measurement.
{"formula": "ScPtCu", "space_group": "Cmcm", "property": "relaxed structure and formation energy", "method": {"name": "r²SCAN", "program": "our DFT code", "known_error": "On alloys and other crystals with few anions or none in our tests, it missed measured formation enthalpies by 0.05 eV per atom and volumes by 1.5% on average. Its competing phases and elements may have used any of our builds. Put on one zero, their energies agreed within 0.13 meV per atom in nine of ten, but about one magnetic run in fifty ended in another state."}, "notes": ["A learned potential took the relaxation's first steps, and DFT finished it. No distortion of lower symmetry was looked for, except any that an order of spins or orbitals brings, so the crystal may be unstable against one.", "The values with spin–orbit coupling rest on a further run, with no atom moved. All the others leave it out. In our tests on six compounds, our DFT code and VASP differed by 0.01 eV per atom on average in the coupling's effect on the formation energy.", "The hull is built from a list of measured and predicted phases of these elements, in the same method. Most of those were relaxed by a learned potential and then loosely by DFT, which in a few left the potential's cell as it was.", "In our tests the cohesive energies of 22 transition metals missed by 0.4 eV per atom on average, and a compound carries its elements' errors in proportion.", "The states at the Fermi level are averaged over about 0.1 eV.", "The formation energy is relative to hcp Sc (ferromagnetic in r²SCAN, unlike the real metal; the moments lower that metal by about 40 meV per Sc atom), fcc Pt and fcc Cu.", "Our list of phases has no other structure of this formula, so none was compared."], "values": {"formation_energy_eV_per_atom": -0.759, "energy_above_hull_meV_per_atom": 120, "cohesive_energy_eV_per_atom": 5.29, "band_gap_eV": 0.0, "states_at_fermi_level_per_eV_per_atom": 0.41, "unenhanced_sommerfeld_coefficient_mJ_per_K2_per_mol_of_atoms": 0.96, "density_g_per_cm3": 10.29, "volume_Å3_per_atom": 16.33, "magnetic_order": "none", "formation_energy_with_spin_orbit_eV_per_atom": -0.735, "band_gap_with_spin_orbit_eV": 0.0, "states_at_fermi_level_with_spin_orbit_per_eV_per_atom": 0.42, "dimensions_of_bonding": 3, "is_polar": false, "nearest_neighbours_Å": {"Cu–Cu": 2.66, "Sc–Pt": 2.66}, "neighbours": {"Sc": "5 Pt (2 at 2.66 and 3 at 2.68 Å) and 6 Cu (4 at 2.98 and 2 at 2.99 Å)", "Pt": "5 Sc (2 at 2.66 and 3 at 2.68 Å) and 6 Cu (2 at 2.71 and 4 at 3.12 Å)", "Cu": "2 Cu at 2.66 Å, 6 Pt (2 at 2.71 and 4 at 3.12 Å) and 6 Sc (4 at 2.98 and 2 at 2.99 Å)"}, "shortest_distances_of_other_pairs_Å": {"Sc–Sc": 3.56, "Pt–Pt": 3.68}, "lowest_mixture_of_other_formulas": [{"formula": "ScPt", "space_group": "Cmcm", "share_of_atoms": 0.667, "formation_energy_eV_per_atom": -1.32, "structure_is_from": "OQMD"}, {"formula": "Cu", "share_of_atoms": 0.333}], "energy_above_that_mixture_meV_per_atom": 120}, "structure": {"cell": {"a": 4.77, "b": 7.714, "c": 5.326}, "sites": [["Sc", "4c", 0, 0.3465, 0.25], ["Pt", "4c", 0, 0.6943, 0.25], ["Cu", "4a", 0, 0, 0]], "relaxed_in": "r²SCAN", "before_relaxation": {"source": "a calculated one from the Alexandria database", "space_group": "Cmcm", "cell": {"a": 4.786, "b": 7.781, "c": 5.39}, "sites": [["Sc", "4c", 0, 0.3454, 0.25], ["Pt", "4c", 0, 0.692, 0.25], ["Cu", "4a", 0, 0, 0]]}}, "notes_on_the_results": {"notes": ["The ScPt in the mixture lies 15 meV per atom below a measured form, which is in space group Pm-3m (COD 1523662).", "No lower state came from starting with parallel or opposed spins."]}, "run_times": {"relaxation_and_ground_state": ["The learned potential PET-MAD, first guess at the structure, which DFT may not use (6 atoms): 12 s on 4 vCPUs (Intel Xeon).", "Our DFT code, r²SCAN single point, 10 runs: from 7 s (6 atoms, 384 k-points, light settings) to 27 s (12 atoms, 180 k-points, spin-polarised, light settings) on 4 vCPUs (AMD EPYC), summing to 2.4 min.", "Our DFT code, r²SCAN single point, 2 runs (12 atoms, 192 k-points, spin-polarised, light settings): 12 to 14 s each on 16 vCPUs (AMD EPYC).", "Our DFT code, r²SCAN relaxation (6 atoms, 384 k-points, 5 steps): 20 s on 4 vCPUs (AMD EPYC).", "Our DFT code, r²SCAN single point with band energies (6 atoms, 480 k-points, bands at 361 k-points): 10 s on 16 vCPUs (AMD EPYC).", "Our DFT code, r²SCAN single point with density of states (6 atoms, 180 k-points, 1,440-point k-mesh for the density of states): 19 s on 4 vCPUs (AMD EPYC).", "Our DFT code, r²SCAN+SOC single point with density of states (6 atoms, 180 k-points, 1,440-point k-mesh for the density of states): 18 s on 16 vCPUs (AMD EPYC).", "Together these used 27 vCPU-minutes."]}}